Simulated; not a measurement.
{"formula": "MgMn2O4", "space_group": "I4_1/amd", "property": "magnetic ground state among collinear orders", "method": {"name": "r²SCAN+U (U = 1.7 eV on Mn)", "program": "dft", "known_error": "On oxides and halides with a U in our tests, it told rightly whether a magnet has a net moment or is an antiferromagnet in 158 of 184, missed measured ordered moments by 0.3 μB on average, and gave an order to 10 of 11 that really have none."}, "notes": ["The moments are spins alone, and a site's is that within a sphere whose radius is about 0.4 of its atom's shortest bond.", "In our tests on oxides, the gap in r²SCAN with a U missed measured ones by 0.5 eV on average, and was about as often too wide as too narrow."], "caution": "Some of these results are doubtful; see the notes after them.", "values": {"magnetic_order": "antiferromagnetic", "kind_of_order_is_decided_in_this_method": true, "net_moment_μB_per_formula_unit": 0.0, "site_moments_μB": {"Mn": [3.33, -3.33], "O": [0.05, -0.05]}, "list_of_orders": [{"order": "the ground state's order (spins opposed in all of the Mn–Mn pairs at 2.87 Å, half at 3.09 Å and all at 5.48 Å)", "energy_meV_per_magnetic_atom": -45}, {"order": "spins opposed in all of the Mn–Mn pairs at 2.87 Å, half at 3.09 Å and none at 5.48 Å", "energy_meV_per_magnetic_atom": -44}, {"order": "spins opposed in half of the Mn–Mn pairs at 2.87 Å, 3/4 at 3.09 Å and half at 5.48 Å", "energy_meV_per_magnetic_atom": -29}, {"order": "spins opposed in half of the Mn–Mn pairs at 2.87 Å, half at 3.09 Å and half at 5.48 Å", "energy_meV_per_magnetic_atom": -25}, {"order": "parallel spins", "energy_meV_per_magnetic_atom": 0}]}, "measured": ["Measured on MgMn2O4 (phase not stated): saturation moment per atom 0.029 μB (4.2 K, approximate)."], "structure": {"origin_choice": 2, "cell": {"a": 5.727, "c": 9.333}, "sites": [["Mg", "4a", 0, 0.75, 0.125], ["Mn", "8d", 0, 0, 0.5], ["O", "16h", 0, 0.0242, 0.2538]], "relaxed_in": "r²SCAN+U (U = 1.7 eV on Mn)", "starting_structure": "a measured one from the Crystallography Open Database"}, "ground_state": {"method": "r²SCAN+U", "program": "dft", "energy_above_hull_meV_per_atom": 0}, "notes_on_the_results": {"notes": ["By their coarse meshes of k-points, the list's energies can be several meV off.", "Spins are opposed in all of the Mn–Mn pairs at 2.86 Å and in half at 3.09 Å. The spins form alternating (110) layers, 2.0 Å apart.", "This is the lowest state found from eight collinear starts. The list's distances and energies, per Mn, are from rougher runs with fewer k-points, on the structure relaxed from parallel spins. With the two compared states relaxed and with the full k-points, this state lies 46 meV per Mn below parallel spins. The list leaves out further states, from −24 up.", "In its magnetic order, a distortion strains the crystal by up to 0.4%, which is averaged out in the structure that is given.", "The electrons with a U may settle in several states, and this is the lowest that a search found in this cell."]}}